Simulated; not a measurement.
{"formula": "CaAgSeI", "space_group": "R-3m", "property": "relaxed structure and formation energy", "method": {"name": "r²SCAN+rVV10", "program": "dft", "known_error": "On layered crystals in our tests, it missed measured formation enthalpies by 0.08 eV per atom and volumes by 1.9% on average. Its competing phases and elements may have used any of our builds. Put on one zero, their energies agreed within 0.13 meV per atom in nine of ten, but about one magnetic run in fifty ended in another state."}, "notes": ["A learned potential took the relaxation's first steps, and DFT finished it. No distortion of lower symmetry was looked for, except any that an order of spins or orbitals brings, so the crystal may be unstable against one.", "The values with spin–orbit coupling rest on a further run, with no atom moved. All the others leave it out.", "The hull is built from a list of measured and predicted phases of these elements, in the same method. Most of those were relaxed by a learned potential and then loosely by DFT, which in a few left the potential's cell as it was.", "In our tests the cohesive energies of 22 transition metals missed by 0.4 eV per atom on average, and a compound carries its elements' errors in proportion.", "Our list of phases has no other structure of this formula, so none was compared.", "r²SCAN+rVV10 puts Cu's and Ag's filled d levels too high, so such a compound's gap is typically 0.6 to 1.1 eV too narrow, and can close."], "structure": {"cell": {"a": 4.351, "c": 42.385}, "sites": [["Ag", "6c", 0, 0, 0.1855], ["Ca", "6c", 0, 0, 0.4175], ["Se", "6c", 0, 0, 0.1212], ["I", "6c", 0, 0, 0.2924]], "relaxed_in": "r²SCAN+rVV10", "before_relaxation": {"source": "a calculated one from the Alexandria database", "space_group": "R-3m", "cell": {"a": 4.422, "c": 43.907}, "sites": [["Ag", "6c", 0, 0, 0.1857], ["Ca", "6c", 0, 0, 0.4201], ["Se", "6c", 0, 0, 0.1226], ["I", "6c", 0, 0, 0.2882]]}}, "values": {"formation_energy_eV_per_atom": -1.304, "energy_above_hull_meV_per_atom": 20, "cohesive_energy_eV_per_atom": 3.69, "band_gap_eV": 1.95, "gap_is_direct": false, "least_direct_gap_eV": 2.01, "density_g_per_cm3": 5.07, "volume_Å3_per_atom": 28.95, "magnetic_order": "none", "formation_energy_with_spin_orbit_eV_per_atom": -1.295, "band_gap_with_spin_orbit_eV": 1.87, "least_direct_gap_with_spin_orbit_eV": 1.89, "dimensions_of_bonding": 2, "is_polar": false, "nearest_neighbours_Å": {"Ag–Se": 2.73, "Ca–Se": 2.96, "Ca–I": 3.11}, "neighbours": {"Ag": "4 Se (1 at 2.73 and 3 at 2.75 Å) and 3 Ag at 2.98 Å [AgSe₄ tetrahedron, angles 104 to 114°]", "Ca": "3 Se at 2.96 Å and 3 I at 3.11 Å [CaSe₃I₃ octahedron, angles 88 to 95°]", "Se": "4 Ag (1 at 2.73 and 3 at 2.75 Å) and 3 Ca at 2.96 Å", "I": "3 Ca at 3.11 Å"}, "shortest_distances_of_other_pairs_Å": {"Ag–Ca": 3.69}, "lowest_mixture_of_other_formulas": [{"formula": "Ag2Se", "space_group": "P2_12_12_1", "share_of_atoms": 0.375, "formation_energy_eV_per_atom": -0.125, "structure_is_from": "the Materials Project"}, {"formula": "CaI2", "space_group": "P-3m1", "share_of_atoms": 0.375, "formation_energy_eV_per_atom": -1.849, "structure_is_from": "the Materials Project"}, {"formula": "CaSe", "space_group": "Fm-3m", "share_of_atoms": 0.25, "formation_energy_eV_per_atom": -2.337, "structure_is_from": "the Materials Project"}], "energy_above_that_mixture_meV_per_atom": 20}, "notes_on_the_results": {"notes": ["Through its 4 Se, Ag shares edges with 3 Ag and 3 Ca, and corners with 6 Ag (Ag–Se–Ag 104°) and 6 Ca. Through its 3 Se and 3 I, Ca shares edges with 3 Ag and 6 Ca, and corners with 6 Ag.", "The strongest bonds, judged by their lengths, form layers, and the shortest contact between those is I–I at 4.29 Å.", "The formation energy is relative to fcc Ag, fcc Ca, trigonal Se and solid I₂.", "No moments survive from a start with parallel spins.", "The band gap is indirect, from a point near k = (0.08, 0.02, 0) to Γ. At their nearest, the two edges' k-points lie 0.16 Å⁻¹ apart. The least direct gap lies at Γ. Here k is in the reciprocal axes of the conventional cell."]}, "run_times": {"relaxation_and_ground_state": ["The learned potential PET-MAD, first guess at the structure, which DFT may not use (8 atoms): 11 s on 4 vCPUs (Intel Xeon).", "r²SCAN+rVV10 single point, 2 runs (8 atoms, 49 k-points): 6 s and 20 s (spin-polarised) on 4 vCPUs (Intel Xeon).", "r²SCAN+rVV10 relaxation (8 atoms, 49 k-points, 7 steps): 22 s on 4 vCPUs (Intel Xeon).", "r²SCAN+rVV10 relaxation (8 atoms, 196 k-points, 2 steps): 10 s on 16 vCPUs (Intel Xeon).", "r²SCAN+rVV10 single point with band energies, 2 runs (8 atoms, 49 k-points): 8 s (bands at 14 k-points) and 31 s (bands at 42 k-points) on 4 vCPUs (Intel Xeon).", "r²SCAN+rVV10+SOC single point with band energies (8 atoms, 49 k-points, bands at 9 k-points): 8 s on 16 vCPUs (Intel Xeon).", "Together these used 11 vCPU-minutes."]}}